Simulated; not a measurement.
{"formula": "KTe2O6", "space_group": "C2/m", "property": "band gap", "method": {"name": "HSE06, without phonons or spin–orbit coupling, but for the values that name the coupling", "program": "dft", "known_error": "In our tests on 150 semiconductors to which it gave 1 to 4 eV, HSE06 missed the measured gap by 0.3 eV on average, and was up to about 1 eV too narrow in ionic ones."}, "notes": ["The change that spin–orbit coupling makes to the gap is from HSE06 made self-consistent with it.", "Coordinates of k are in the reciprocal axes of the conventional cell."], "caution": "The crystal's structure or ground state is in some doubt; see the notes after the results.", "structure": {"cell": {"a": 12.428, "b": 7.268, "c": 12.127, "beta": 106.7}, "sites": [["K", "4i", 0.0575, 0, 0.6865], ["K", "4i", 0.4092, 0, 0.8083], ["Te", "2a", 0, 0, 0], ["Te", "2d", 0, 0.5, 0.5], ["Te", "4e", 0.25, 0.25, 0], ["Te", "4f", 0.25, 0.25, 0.5], ["Te", "4i", 0.2375, 0, 0.2599], ["O", "4i", 0.0843, 0, 0.1597], ["O", "4i", 0.2401, 0, 0.5561], ["O", "4i", 0.3025, 0, -0.0019], ["O", "4i", 0.4964, 0, 0.3499], ["O", "8j", 0.0886, 0.1884, 0.9569], ["O", "8j", 0.1156, 0.2972, 0.5418], ["O", "8j", 0.1664, 0.1876, 0.3452], ["O", "8j", 0.2392, 0.2649, 0.8428]], "relaxed_in": "r²SCAN", "starting_structure": "a measured one from the Crystallography Open Database"}, "values": {"band_gap_eV": 2.47, "gap_type": "indirect", "valence_top_at": "zone-boundary point k = (1, 0, −0.5)", "conduction_bottom_at": "Γ", "least_direct_gap_eV": 2.7, "least_direct_gap_at": "Γ", "band_gap_with_spin_orbit_eV": 2.47, "least_direct_gap_with_spin_orbit_eV": 2.69}, "ground_state": {"method": "r²SCAN", "program": "dft", "energy_above_hull_meV_per_atom": 0, "band_gap_eV": 1.66, "band_gap_with_spin_orbit_eV": 1.66, "magnetic_order": "none"}, "notes_on_the_results": {"notes": ["The remaining notes are on the crystal's structure and ground state.", "Learned potentials relaxed some other structures of this formula and put them higher, and DFT didn't calculate them, so one may still be lower."]}, "run_times": {"this_property": ["HSE06 single point with band energies (36 atoms, 24 k-points, bands at 2 k-points): 42 s on 32 vCPUs (AMD EPYC).", "HSE06 single point with band energies (36 atoms, 9 k-points, bands at 2 k-points): 24 s on 16 vCPUs (AMD EPYC).", "HSE06+SOC single point with band energies (36 atoms, 9 k-points, bands at 2 k-points): 1.9 min on 32 vCPUs (AMD EPYC).", "Together these used 90 vCPU-minutes."]}}